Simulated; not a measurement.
{"film": "amorphous InGaZnO₄ of low density (4.75 g/cm³)", "defect": "an oxygen vacancy", "method": "Plane-wave PAW DFT in VASP 6.6.1, with the potentials In_d, Ga_d_GW, Zn, O and H, at 450 eV, in a periodic amorphous cell of about 72 metal atoms, made self-consistent at the one k-point (¼, ¼, ¼). Each run begins with a rough one in PBEsol, which in a charged cell gives a BRMIX warning, as it starts from neutral atoms. Every run is a single point at a structure that r²SCAN relaxed in our DFT code, in a cell that a learned potential had quenched. A defect's structure is a minimum from a search about one site. It needn't be the lowest there, nor its charge the stable one. The cell has one defect for about 100 O, and a uniform background cancels any charge. Its O are matched to the perfect film's by the least movement, which also names any vacant site, and a distance from the defect is from the nearest of that site and its H. r²SCAN and LAK are meta-GGAs, and HSE06 is a screened hybrid. A shift is a core electron's binding energy, as XPS sees it, less its element's mean in the perfect cell. An initial-state shift has no hole, and is that of the depth of r²SCAN's 1s level, for the metals too. A shift with the hole comes from the cost in total energy of taking an electron from one atom's O 1s, In 3d, Ga 2p or Zn 2p shell and out of the cell, while the valence electrons relax, without spin, and the atoms and the other core electrons are held. That cost less the 1s level's depth is set against its mean over eight O, or two atoms of that metal, drawn at random from the perfect cell, and the difference is added to the initial-state shift. A defect's cell is aligned with the perfect one on the levels of the half of the atoms that lie furthest from the defect. The atoms described are any hydroxyl's O, the nearest metal to any H on metal and, where electrons are trapped, the nearby metal or pair of metals whose spheres gain most s electrons in r²SCAN. Beside an H, those must also match the metals that hold the electrons in our DFT code. If that leaves no O or no metal, the most changed one is added, which is that within 4 Å whose 1s level the defect moves most, up or down. In, Ga and Zn count as bonded to O within 2.65, 2.35 and 2.5 Å, and to H within 2.45, 2.2 and 2.25, and H to O within 1.3.", "film's_making": "The film is modelled by 8 cubic, periodic and stoichiometric cells of 168 atoms, with no surface and no hydrogen of their own. A learned potential cooled each from a melt, at 10 K/ps from 1,900 to 700 K, in a swollen box that it then released, which left it less dense, with wider voids. r²SCAN relaxed the cells to zero pressure, though a cube keeps a shear stress of about 1 GPa, and aged them: it put a vacancy (neutral, and +2) or a proton at each O, or a hydride beside each metal atom, relaxed, undid that and relaxed again, and kept any form that was over 0.04 eV lower with no O–O or metal–metal bond. A wider search can still find lower ones. A sputtered or ALD film isn't made so, and its structure may differ.", "known_errors": "An initial-state shift can have the wrong sign beside a defect: in our first 450 or so defects, r²SCAN's hole added 0.4 to 1.0 eV at a hydroxyl, and took 0.3 to 1.0 eV from a metal with trapped electrons, 0.2 ± 0.1 from a hydride's metal and 0.1 ± 0.2 from an O beside a vacancy. Beside a charged defect that was alone, with no free carriers, the shifts would be roughly 0.2 eV higher for each positive charge and lower for each negative one, which can be 100% of them, and that isn't added. The few drawn atoms leave the zero of the shifts with a hole unsure by about 0.04 eV, or 8% of a shift of 0.5 eV. In five defects' cells, a cutoff of 600 eV or four k-points moved r²SCAN's shifts by at most 0.01 eV, or 2% of their mean size. Between gases, such shifts were within about 5% of those of PySCF with all electrons, though each metal had only two or three gases. No larger cell was tried, and no second code has repeated a film.", "lab_check": "Against hydroxyls' measured O 1s shifts in eight crystalline hydroxides and oxyhydroxides, r²SCAN's were 14% (0.16 eV) off on average, mostly too small, which passes our bar of 25%. LAK's and HSE06's were 12% off. In amorphous InGaZnO₄, ZnGa₂O₄ and ZnAl₂O₄, seven separations of O 1s from a metal's line, less the same in that metal's own oxide, were 92% (0.23 eV) off in r²SCAN, which misses that bar, though the sources themselves scatter by 0.1 to 0.3 eV. The shifts of metal–metal bonds in GaSe and InSe had the right sign and were 33% too small, but are too few for a test. No shift at a vacancy or a hydride was checked.", "series": "XPS shifts: oxygen vacancies in amorphous InGaZnO₄ of low density (4.75 g/cm³)", "cell": {"name": "cell 8, site 152", "atoms_with_no_defect": "In24 Ga24 Zn24 O96", "side_Å": 13.98, "film's_density_g/cm³": 4.75}, "charge": "0", "metals_about_the_vacant_site_in_the_perfect_film": "In2Zn", "atoms_within_4_Å_of_the_defect_or_described_below,_by_their_numbers_in_this_cell,_xyz_in_Å": "the vacant site: 0.00 0.00 0.00; Zn 52: -0.08 -0.22 1.59; In 11: 1.85 -0.21 -0.21; In 21: -1.69 1.76 -0.30; O 86: -1.94 0.49 1.49; O 123: 1.49 0.04 -2.37; O 101: 2.41 1.67 0.60; Ga 37: -0.24 0.01 -3.01; O 73: -1.26 1.49 -2.41; O 76: -0.27 3.17 0.36; O 117: -3.29 0.32 -0.78; O 82: 0.23 0.02 3.45; Ga 26: -3.37 -0.54 0.81; O 87: -1.72 -1.08 -3.06; O 158: 3.79 -0.98 0.04; O 155: -3.00 -2.30 1.12; In 12: 1.50 3.35 1.49", "atoms": [{"line": "O 1s of atom 86", "is": "the most changed O within 4 Å", "neighbours_(and_how_many_O_each_metal_has)": "Ga at 1.89 Å (4 O), Zn at 2.00 Å (2 O), Zn at 2.13 Å (4 O), In at 2.21 Å (5 O)", "from_the_defect_Å": 2.5, "in_the_perfect_film": "Ga at 1.86 Å (4 O), Zn at 2.00 Å (3 O), Zn at 2.06 Å (4 O), In at 2.32 Å (6 O)", "moved_from_there_Å": 0.39, "initial-state_shift_in_r²SCAN_eV": 0.36, "of_which_the_change_from_the_perfect_film_eV": 0.5, "shift_with_the_hole_eV": {"r²SCAN": 0.19, "LAK": 0.18, "HSE06": 0.21}}, {"line": "In 3d of atom 11", "is": "a metal with a share of the trapped electrons", "neighbours": "O at 2.11, 2.12 and 2.21 Å; nearest metal Zn at 2.64 Å", "from_the_defect_Å": 1.87, "in_the_perfect_film": "O at 2.06, 2.08, 2.08 and 2.09 Å; nearest metal Ga at 3.28 Å", "moved_from_there_Å": 0.42, "s_electrons_gained_in_r²SCAN": 0.12, "initial-state_shift_in_r²SCAN_eV": 0.29, "of_which_the_change_from_the_perfect_film_eV": -0.06, "shift_with_the_hole_eV": {"r²SCAN": -0.15, "LAK": -0.14, "HSE06": -0.18}}], "other_atoms_within_4_Å": {"columns": "the atom (and its neighbours), its distance from the defect in Å, its initial-state shift in r²SCAN, and the change in that from the perfect film, in eV", "rows": ["Zn 52 (2 O, was 3 O) 1.61 1.06 0.53", "In 21 (5 O, was 6 O) 2.45 0.09 0.36", "O 123 (In2Ga) 2.80 0.39 -0.21", "O 101 (In2Ga) 2.99 -0.28 -0.22", "Ga 37 (4 O) 3.02 0.31 -0.03", "O 73 (In2GaZn) 3.10 0.44 0.17", "O 76 (In2Ga) 3.20 0.04 0.22", "O 117 (In2Ga) 3.40 -0.14 0.20", "O 82 (GaZn2) 3.46 -0.29 -0.18", "Ga 26 (4 O) 3.51 0.27 0.24", "O 87 (InGa2) 3.68 0.66 0.10", "O 158 (InZn2) 3.92 -0.14 -0.31", "O 155 (In2Ga) 3.94 0.10 0.08", "In 12 (5 O) 3.96 -0.02 0.01"]}, "initial-state_shifts_in_r²SCAN_of_the_cell's_95_O": {"mean_change_from_the_perfect_film_of_the_10_within_4_Å_eV": 0.03, "greatest_eV": {"here": 0.76, "at_the_same_sites_in_the_perfect_film": 0.72}, "number_over_+0.8_eV": {"here": 0, "at_the_same_sites_in_the_perfect_film": 0}}, "mean_seconds_for_one_hole_on_16_vCPUs,_with_the_last_two_starting_from_r²SCAN's_orbitals": {"the start in PBEsol": 316, "r²SCAN": 458, "LAK": 503, "HSE06": 2423}, "run_times": ["r²SCAN ground state, with core levels and field gradients, in VASP, 2 runs (167 to 168 atoms): 868 to 1,227 s each on 16 vCPUs (AMD EPYC, Intel Xeon).", "single points with a core hole in r²SCAN, then LAK, then HSE06, in VASP, 2 runs (167 atoms): 3,672 to 3,729 s each on 16 vCPUs (Intel Xeon).", "LAK ground state, with core levels and field gradients, in VASP (167 atoms): 1,196 s on 16 vCPUs (Intel Xeon).", "HSE06 ground state, with core levels and field gradients, in VASP (167 atoms): 3,392 s on 16 vCPUs (Intel Xeon)."]}